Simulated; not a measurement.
{"formula": "Ba3AsN", "space_group": "C2/m", "property": "electronic permittivity and Born charges", "method": {"name": "HSE06 perturbation theory, with the ions held, on the structure from r²SCAN+rVV10", "program": "dft", "known_error": "In our tests of HSE06 on 19 crystals without moments, the electronic permittivity was typically 2% from the measured one, and at worst 35% too low."}, "notes": ["The indices and the reflectance, at normal incidence, hold well below the gap and above the vibrations, and the polarisability is by Clausius and Mossotti's relation. A single permittivity is a mean over directions, and the single index and the reflectance follow from the mean electronic permittivity. The principal indices are listed lowest first, and the birefringence is their spread.", "Tensors have x along a and y in the plane of a and b, and a Born tensor is that of the atom at its site's listed position, with a row for each direction of the field. An element's sites are numbered in the structure's order.", "The structure's stability wasn't tested in HSE06.", "The remaining notes are on the crystal's structure and ground state.", "The gap in r²SCAN+rVV10 is typically 20 to 30% too narrow, by our tests."], "caution": "Some of these results are doubtful; see the notes after them.", "structure": {"cell": {"a": 12.582, "b": 7.268, "c": 6.623, "beta": 95.31}, "sites": [["Ba", "4i", 0.165, 0, 0.302], ["Ba", "8j", 0.0825, 0.2468, 0.7767], ["As", "4i", 0.335, 0, 0.7542], ["N", "2a", 0, 0, 0], ["N", "2c", 0, 0, 0.5]], "relaxed_in": "r²SCAN+rVV10", "starting_structure": "a calculated one from the Alexandria database"}, "values": {"electronic_permittivity": 8.21, "refractive_index": 2.87, "principal_refractive_indices": [2.737, 2.868, 2.987], "birefringence": 0.25, "reflectance_below_the_gap": 0.233, "electronic_polarisability_Å3_per_formula_unit": 25.4, "electronic_permittivity_tensor": [[8.45, 0, -0.67], [0, 8.22, 0], [-0.67, 0, 7.96]], "born_charges_e": [{"site": "Ba1", "mean": 2.62, "tensor": [[2.93, 0, -0.15], [0, 2.26, 0], [-0.1, 0, 2.69]]}, {"site": "Ba2", "mean": 2.65, "tensor": [[2.48, 0.23, -0.2], [0.22, 2.74, 0.03], [-0.19, 0.05, 2.73]]}, {"site": "As", "mean": -3.62, "tensor": [[-3.81, 0, -0.02], [0, -3.75, 0], [0.03, 0, -3.3]]}, {"site": "N1", "mean": -4.29, "tensor": [[-3.64, 0, 0.56], [0, -4.43, 0], [0.5, 0, -4.81]]}, {"site": "N2", "mean": -4.32, "tensor": [[-4.52, 0, 0.59], [0, -3.53, 0], [0.42, 0, -4.91]]}]}, "ground_state": {"method": "r²SCAN+rVV10", "program": "dft", "energy_above_hull_meV_per_atom": 0, "magnetic_order": "none"}, "notes_on_the_results": {"notes": ["Those differ slightly, which adds to the error of any difference between the runs, and can by itself fail a check.", "The field's first k-mesh was too coarse, so HSE06's response is from a finer one.", "Where the gap without exact exchange is narrow or closed, as it is here, HSE06's electronic permittivity can be far off."]}, "run_times": {"this_property": ["HSE06 single point (10 atoms, 30 k-points): 27 s on 16 vCPUs (Intel Xeon).", "HSE06 DFPT permittivity and Born charges with their ground state (10 atoms, 30 k-points): 15 min on 32 vCPUs (Intel Xeon).", "r²SCAN DFPT permittivity and Born charges with their ground state (10 atoms, 30 k-points): 76 s on 16 vCPUs (Intel Xeon).", "r²SCAN DFPT permittivity and Born charges with their ground state (10 atoms, 84 k-points, further k-points of its own for the field's response): 67 s on 16 vCPUs (AMD EPYC).", "HSE06 DFPT permittivity and Born charges with their ground state (10 atoms, 135 k-points, further k-points of its own for the field's response): 11 min on 32 vCPUs (Intel Xeon).", "Together these used 15 vCPU-hours."]}}